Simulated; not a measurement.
{"formula": "BaMg3", "space_group": "Cmcm", "property": "Bader charges", "method": {"name": "r²SCAN, with Bader's analysis of the density", "program": "our DFT code", "known_error": "In our tests on over 100 crystals, our DFT code's and VASP's mean charges of an element differed by 0.01 e in the median, and by about 0.3 e at most, in perchlorates, where our DFT code's match a calculation with all the electrons."}, "notes": ["Sites are numbered by element in the order of the structure's list, and are given only where an element's atoms differ by 0.05 e or more.", "A Bader charge is not an oxidation state: in a salt it's usually smaller, and in an alloy it also counts how the atoms share the space.", "Our own script averages the atoms' charges, and gives any maximum of the density on a bond between two like atoms of a non-metal or metalloid to those atoms.", "Electrons between the atoms, as in an electride, count as an atom's unless the density has a maximum there."], "caution": "The crystal's structure or ground state is in some doubt; see the notes after the results.", "structure": {"cell": {"a": 5.299, "b": 11.762, "c": 8.357}, "sites": [["Ba", "4c", 0, 0.0749, 0.25], ["Mg", "4c", 0, 0.7809, 0.25], ["Mg", "8f", 0, 0.3628, 0.0635]], "relaxed_in": "r²SCAN", "starting_structure": "a calculated one from the Alexandria database"}, "values": {"mean_charges_e": {"Ba": 0.99, "Mg": -0.33}, "charges_of_unlike_sites_e": {"Mg1": -0.85, "Mg2": -0.07}, "mean_basin_volumes_Å3": {"Ba": 33.7, "Mg": 32.2}}, "ground_state": {"method": "r²SCAN", "program": "our DFT code", "energy_above_hull_meV_per_atom": 71, "magnetic_order": "none"}, "notes_on_the_results": {"notes": ["The remaining notes are on the crystal's structure and ground state.", "Learned potentials relaxed some other structures of this formula and put them higher, and DFT didn't calculate them, so one may still be lower."]}, "run_times": {"this_property": ["Our DFT code, r²SCAN single point with Bader charges (8 atoms, 400 k-points): 26 s on 4 vCPUs (AMD EPYC)."]}}